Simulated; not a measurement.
{"formula": "Se2O5", "space_group": "P2_1/c", "property": "electronic permittivity and Born charges", "method": {"name": "HSE06 perturbation theory, with the ions held, on the structure from r²SCAN+rVV10", "program": "dft", "known_error": "In our tests of HSE06 on 19 crystals without moments, the electronic permittivity was typically 2% from the measured one, and at worst 35% too low."}, "notes": ["The indices and the reflectance, at normal incidence, hold well below the gap and above the vibrations, and the polarisability is by Clausius and Mossotti's relation. A single permittivity is a mean over directions, and the single index and the reflectance follow from the mean electronic permittivity. The principal indices are listed lowest first, and the birefringence is their spread.", "Tensors have x along a and y in the plane of a and b, and a Born tensor is that of the atom at its site's listed position, with a row for each direction of the field. An element's sites are numbered in the structure's order.", "The structure's stability wasn't tested in HSE06.", "The remaining notes are on the crystal's structure and ground state.", "The gap in r²SCAN+rVV10 is typically 20 to 30% too narrow, by our tests."], "caution": "The crystal's structure or ground state is in some doubt; see the notes after the results.", "values": {"electronic_permittivity": 3.22, "refractive_index": 1.8, "principal_refractive_indices": [1.592, 1.889, 1.89], "birefringence": 0.298, "reflectance_below_the_gap": 0.081, "electronic_polarisability_Å3_per_formula_unit": 10.8, "electronic_permittivity_tensor": [[2.56, 0, -0.15], [0, 3.57, 0], [-0.15, 0, 3.54]], "born_charges_e": [{"site": "Se1", "mean": 3.69, "tensor": [[2.41, -0.12, -0.16], [0.95, 4.25, -0.02], [0.24, 0.38, 4.4]]}, {"site": "Se2", "mean": 3.82, "tensor": [[2.16, -0.11, -0.3], [-0.44, 4.74, -0.38], [-0.66, -0.76, 4.57]]}, {"site": "O1", "mean": -1.39, "tensor": [[-0.81, 0.28, 0.01], [0.4, -2.44, -0.02], [-0.06, 0, -0.93]]}, {"site": "O2", "mean": -1.51, "tensor": [[-0.82, 0.06, 0.34], [-0.06, -0.9, -0.01], [0.58, -0.08, -2.81]]}, {"site": "O3", "mean": -1.04, "tensor": [[-1.52, 0.04, -0.09], [-0.37, -0.83, -0.06], [0.38, -0.06, -0.78]]}, {"site": "O4", "mean": -1.81, "tensor": [[-0.72, 0.03, 0.09], [0.8, -3.9, -0.04], [0.08, -0.23, -0.81]]}, {"site": "O5", "mean": -1.75, "tensor": [[-0.7, 0.05, 0.12], [-0.2, -0.92, -0.86], [-0.57, -0.31, -3.63]]}]}, "structure": {"cell": {"a": 4.495, "b": 6.957, "c": 13.589, "beta": 92.35}, "sites": [["Se", "4e", 0.0015, 0.2033, 0.1291], ["Se", "4e", 0.1482, 0.2483, 0.8618], ["O", "4e", 0.2082, 0.6098, 0.8776], ["O", "4e", 0.2073, 0.1541, 0.0384], ["O", "4e", 0.2063, 0.7566, 0.6408], ["O", "4e", 0.2331, 0.5167, 0.3446], ["O", "4e", 0.2475, 0.2103, 0.2294]], "relaxed_in": "r²SCAN+rVV10", "starting_structure": "a measured one from the Crystallography Open Database"}, "ground_state": {"method": "r²SCAN+rVV10", "program": "dft", "energy_above_hull_meV_per_atom": 81, "magnetic_order": "none"}, "notes_on_the_results": {"notes": ["The field's k-mesh was a little too coarse. So the response is corrected by two thirds of the change that r²SCAN shows from that mesh to a converged one, since HSE06's electronic permittivity changed by about that share in our tests. Uncorrected, its mean is 3.17.", "The remaining notes are on the crystal's structure and ground state.", "Learned potentials relaxed some other structures of this formula and put them higher, and DFT didn't calculate them, so one may still be lower."]}, "run_times": {"this_property": ["HSE06 single point (28 atoms, 8 k-points): 84 s on 16 vCPUs (AMD EPYC).", "HSE06 DFPT permittivity and Born charges with their ground state (28 atoms, 8 k-points): 17 min on 16 vCPUs (Intel Xeon).", "r²SCAN DFPT permittivity and Born charges with their ground state, 2 runs (28 atoms): 48 s (8 k-points) and 3.3 min (24 k-points, 240-point k-mesh for the field's response in a reduced basis) on 16 vCPUs (AMD EPYC).", "Together these used 5.9 vCPU-hours."]}}